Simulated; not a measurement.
{"formula": "Nb4CuSi", "space_group": "P4/mcc", "property": "dilute substitutional solute", "of": {"solute": "P"}, "method": {"name": "r²SCAN supercell, relaxed in a fixed cell and corrected for its strain", "program": "dft", "known_error": "In pure non-magnetic metals, plain r²SCAN missed 22 measured heats of solution by 0.13 eV on average and up to 0.5, 32 changes of volume by 0.6 Å³ and up to 3.8, with transition metals' the worst, and 18 bindings with a vacancy by 0.07 eV and up to 0.2, and all three heats at saturation were 0.3 to 0.7 eV too high; no compound was checked."}, "notes": ["One atom of P took the place of one of Cu or Si or Nb in a supercell of 48 atoms that repeats every 10.1 Å, and the atoms were relaxed in the fixed cell. Each of three unlike sites was calculated."], "structure": {"cell": {"a": 6.21, "c": 5.029}, "sites": [["Nb", "8m", 0.1591, 0.3417, 0], ["Cu", "2a", 0, 0, 0.25], ["Si", "2c", 0.5, 0.5, 0.25]], "relaxed_in": "r²SCAN", "starting_structure": "a calculated one from the Materials Project"}, "values": {"replaces": "Cu", "heat_of_solution_from_its_element_eV": -3.5, "chemical_potential_of_the_replaced_atom_for_that_heat_from_its_element_eV": -0.03, "heat_of_solution_at_saturation_eV": -0.59, "change_of_volume_Å3_per_solute_atom": -1.1}, "ground_state": {"method": "r²SCAN", "program": "dft", "energy_above_hull_meV_per_atom": 52, "magnetic_order": "none"}, "notes_on_the_results": {"notes": ["Its heat of solution on Cu is −3.50 eV, counted from black P (space group Cmce; measured enthalpies usually start from red P or else from white P, which lies higher), so dissolving it gives off heat. By these energies the host lies above a mixture of other phases, and so can't grow in equilibrium. The conditions that those would set stand in for its growth, with a chemical potential, counted from the element at 0 K, of −0.03 eV for Cu. The heat would be −2.71 eV on Si and 0.55 eV on Nb. At saturation the heat on Cu is −0.59 eV, with chemical potentials, counted from the elements at 0 K, of −2.91 eV for P and −0.03 eV for Cu, in equilibrium with elemental Nb, solid NbCu₂ (structure by analogy) and solid Nb₃P from the Materials Project. That heat depends on how stable solid NbCu₂ really is, for which only a predicted structure was used. With little or no cost even then, it may dissolve far beyond the dilute limit, or form a compound that isn't listed. The host lies 52 meV per atom above its competing phases of other formulas, and is taken as level with them for the chemical potentials, which is a convention: setting them by the host and some of those phases could move a heat by many times that much.", "With the P on Cu, relaxing moves the nearest atoms: 2 Cu by 0.01 Å outwards; 8 Nb by 0.02 Å inwards. The P stays on the site, and as nearest neighbours has 2 Cu at 2.52 Å and 8 Nb at 2.64 Å. By the cell's stress and the host's bulk modulus, each atom of P would shrink the crystal by 1.1 Å³, or 7% of a mean atom's volume. This state has no moments, and no run started with one on the solute.", "On Si the P would change the volume by −2.0 Å³, and has 2 Si at 2.56 Å and 8 Nb at 2.62 Å. On Nb it would change the volume by −1.0 Å³, ends 0.75 Å off the site, and has 2 Cu at 2.27 Å and 2 Nb at 2.56 to 2.65 Å.", "No site between the atoms was calculated. Each cell was relaxed again after the P had been pushed 0.3 Å off its place, so that no symmetry could hold it. That gained no more than 0.02 eV. A lower form may still have been missed. Zero-point motion and the entropy of vibrations are left out."]}, "run_times": {"this_property": ["Choice of a supercell: 2 s on 16 vCPUs (AMD EPYC).", "r²SCAN single point, 3 runs (12 atoms, 768 k-points): 13 to 15 s each on 4 vCPUs (AMD EPYC), summing to 41 s.", "r²SCAN single point, 6 runs (48 atoms): from 20 s (3×3×3 k-mesh, spin-polarised) to 92 s (192 k-points) on 16 vCPUs (AMD EPYC), summing to 4.5 min.", "r²SCAN relaxation in a fixed cell, 9 runs (48 atoms, 3×3×3 k-mesh): from 16 s (4 steps) to 98 s (5 steps) on 16 vCPUs, summing to 6.2 min.", "Together these used 2.9 vCPU-hours.", "Its runs, timed or not, include those on the perfect crystal, but not any shared ones behind its elements' energies and its competing phases."]}}